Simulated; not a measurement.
{"formula": "C14H9Cu2N5S2", "space_group": "P2_1", "property": "refractive index and optical absorption", "method": {"name": "r²SCAN+rVV10 by independent particles, moved to HSE06's gap, without excitons, local fields, phonons or spin–orbit coupling", "program": "dft", "known_error": "In our tests on 54 crystals with direct gaps over 1.2 eV, it missed the refractive index measured below the gap by 3% on average, while Abbe numbers were about a quarter too high, and absorption near the edge was often only half the measured."}, "notes": ["Local fields would lower the index and the absorption most for light polarised perpendicular to its layers. In our tests on four layered semiconductors, that index less the one within the layers was 0.2 to 0.6 too high, so a large birefringence may be half the real one, and a small one many times too small or of the wrong sign.", "The onsets share the error of HSE06's gap. In our tests on 80 compounds of Cu or Ag, HSE06 missed the measured gap by 0.35 eV on average, and was usually too narrow.", "Coordinates of k are in the reciprocal axes of the conventional cell.", "The remaining notes are on the crystal's structure and ground state.", "r²SCAN+rVV10 puts Cu's and Ag's filled d levels too high, so such a compound's gap is typically 0.6 to 1.1 eV too narrow, and can close."], "values": {"refractive_index_at_long_wavelengths": 2.04, "electronic_permittivity": 4.15, "refractive_index_at_589_nm": 2.15, "refractive_index_at_589_nm_by_polarisation": {"along b": 1.96, "along c": 2.04, "perpendicular to the bc plane": 2.42}, "birefringence_at_long_wavelengths": 0.399, "birefringence_at_589_nm": 0.46, "abbe_number": null, "onset_of_direct_absorption_at_1_per_μm_eV": 2.59, "onset_above_band_gap_eV": 0.22, "onset_of_direct_absorption_at_10_per_μm_eV": 3.85, "direct_absorption_at_589_nm_per_μm": 0, "efficiency_of_an_ideal_solar_cell_0.5_μm_thick_by_direct_absorption_percent": 8.3}, "structure": {"cell": {"a": 5.855, "b": 13.924, "c": 8.477, "beta": 94.64}, "sites": [["Cu", "2a", 0.0164, 0, 0.1201], ["Cu", "2a", 0.3069, 0.737, 0.9309], ["C", "2a", 0.0067, 0.7792, 0.6485], ["C", "2a", 0.0274, 0.2736, 0.5174], ["C", "2a", 0.1252, 0.0248, 0.457], ["C", "2a", 0.1512, 0.3286, 0.2669], ["C", "2a", 0.2083, 0.1794, 0.9544], ["C", "2a", 0.2127, 0.3156, 0.604], ["C", "2a", 0.2475, 0.0511, 0.5968], ["C", "2a", 0.2827, 0.692, 0.5691], ["C", "2a", 0.336, 0.3713, 0.3523], ["C", "2a", 0.3663, 0.3653, 0.5181], ["C", "2a", 0.388, 0.0985, 0.3085], ["C", "2a", 0.4434, 0.1063, 0.5908], ["C", "2a", 0.4769, 0.4347, 0.9476], ["C", "2a", 0.4836, 0.6318, 0.5567], ["N", "2a", 0.15, 0.7188, 0.437], ["N", "2a", 0.1942, 0.0476, 0.314], ["N", "2a", 0.2026, 0.7284, 0.6997], ["N", "2a", 0.2883, 0.4569, 0.9069], ["N", "2a", 0.4, 0.2047, 0.9716], ["H", "2a", -0.0328, 0.9843, 0.4571], ["H", "2a", 0.1352, 0.3323, 0.1391], ["H", "2a", 0.1632, 0.6954, 0.3244], ["H", "2a", 0.1873, 0.0295, 0.709], ["H", "2a", 0.2364, 0.3103, 0.7314], ["H", "2a", 0.4625, 0.4086, 0.2887], ["H", "2a", 0.4429, 0.1135, 0.1926], ["H", "2a", 0.5137, 0.3993, 0.5807], ["H", "2a", 0.4661, 0.6296, 0.2993], ["S", "2a", 0.056, 0.6393, 0.0611], ["S", "2a", 0.2603, 0.903, 0.9908]], "relaxed_in": "r²SCAN+rVV10", "starting_structure": "a measured one from the Crystallography Open Database"}, "ground_state": {"method": "r²SCAN+rVV10", "program": "dft", "energy_above_hull_meV_per_atom": 214, "magnetic_order": "none"}, "notes_on_the_results": {"notes": ["Every transition is moved up by 1.08 eV, which makes the least direct gap 2.50 eV, as in HSE06. The band gap in HSE06 is 2.37 eV, and without phonons nothing is absorbed between the two.", "The transition across r²SCAN+rVV10's least direct gap, at the zone-boundary point k = (0.5, 0, 0), is weak: its Kane energy 2|p|²/m is 0.02 eV, as a mean over polarisations. That is summed over the 2 transitions within about 0.03 eV of the lowest. The first transition at that point whose mean Kane energy is 1 eV or more lies 1.92 eV higher.", "Some polarisation reaches 1 per μm at 2.56 eV, and at 2.94 eV all of them do, a spread of 0.39 eV. The first polarisation lies along b and the last at 18° from a, 90° apart. In between, the strongest absorption falls back to 1.1 per μm, at 2.74 eV.", "Up to 10 eV, the mean ε₂, smoothed by 0.1 eV, has peaks of 6.0 at 4.7 eV, 5.4 at 6.3 eV and 2.8 at 7.9 eV.", "The mean index rises by 0.1304 from 656 to 486 nm, for an Abbe number of 8.8, which doesn't count, since the crystal absorbs at or near those wavelengths.", "Sunlight (AM1.5G) offers 7.9 mA/cm² above the band gap of 2.37 eV, of which a film 500 nm thick on a mirror, with no reflection at its front, absorbs 4.4 by direct transitions. With only the radiative loss of a perfect absorber with that gap, a film's efficiency would be 8.3%.", "The remaining notes are on the crystal's structure and ground state.", "Its volume ends 5% smaller than in the measured structure from which it began. The calculation leaves out thermal and zero-point expansion."]}, "run_times": {"this_property": ["HSE06 single point with band energies (64 atoms, 16 k-points, bands at 4 k-points): 57 s on 32 vCPUs (AMD EPYC).", "r²SCAN+rVV10 single point with independent-particle optics (64 atoms, 24 k-points, 12-point k-mesh for the optics, 302 bands, k·p interpolation between the k-points): 70 s on 16 vCPUs (AMD EPYC).", "r²SCAN+rVV10 single point with independent-particle optics (64 atoms, 24 k-points, 1 k-point for the optics, 78 empty bands): 51 s on 16 vCPUs (AMD EPYC).", "Together these used 63 vCPU-minutes."]}}